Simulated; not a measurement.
{"material": "amorphous Zr₀.₉Sn₀.₁O₂ on 4H-SiC", "family": "amorphous insulators on GaN and silicon carbide", "design": {"channel": "4H-SiC", "host": "Zr", "guest": "Sn", "share": 0.1, "nitrogen": 0}, "what": "one periodic stack of amorphous Zr₀.₉Sn₀.₁O₂ and 4H-SiC(0001), with two interfaces", "formula": "Sn3Zr28C120H24O74Si120", "method": "Quenched from the melt with the learned potential PET-MAD, and partly relaxed in r²SCAN with the channel's inner planes held. The barriers use this stack's line-up, HSE06 edges for the channel, and dielectric-dependent PBE0 edges for the vibrating glass. The channel is two mirrored halves, whose backs are capped with hydrogen and face each other across a gap.", "check_against_measurements": {"summary": "Barriers for holes were compared with 18 photoemission values from three groups, mostly of simple oxides on GaN. A change of insulator within one group's values was 0.63 eV off, against 1.03 eV for predicting no change, but among the metal oxides alone it was hardly better than predicting no change. Barriers for electrons failed the same check (1.6 eV off, no better than no change), and oxynitrides, the interface's own dipole and the other properties are unchecked.", "properties": {"barrier for holes": {"bar": "missed, with an error in a change of 0.63 eV, where 0.5 was allowed and predicting no change gives 1.03", "least_change_taken_as_resolved": "0.65 eV"}}, "failed": {"barrier for electrons": "an error in a change of 1.63 eV, against a bar of 0.50 and 1.60 for predicting no change"}}, "known_limit": "Against 12 measured cases on GaN and SiC, ten of this method's conduction edges were within about 0.8 eV, as often high as low. MgO's was about 3 eV too low, and that of an oxide of Al and Ti 1.5 eV too high. So a change in the barrier for electrons between insulators was no better than predicting none.", "caveats": ["By our own rule, a cell is partly crystallised if its cations' strongest Bragg peak is over half a perfect crystal's. Glassy ones have 0.15 to 0.4 of it, and some lie between.", "The hybrid's gaps of these glasses can miss those of real films by about 2 eV either way. Silica's is 9.9 eV against a measured 8.9 (Afanas'ev and Stesmans, 2000), and MgO's barriers on GaN are 2.3 eV for holes and 0.1 for electrons, against a measured 1.2 and 2.8 (Supardan and colleagues, 2019)."], "quench_ps": 13.8, "partly_crystallised": false, "strongest_bragg_peak_of_the_cations": 0.353, "barriers_ev": {"electrons": 0.238, "holes": 1.777}, "r2scan_gap_at_one_k_point_ev": 2.302, "largest_force_left_ev_angstrom": 0.075, "structure_from_learned_potential": {"lattice_angstrom": [[9.228, 5.328, 0.0], [-9.228, 5.328, 0.0], [0.0, 0.0, 44.16]], "sites_fractional": [["Si", 0.0016, 0.5005, 0.6196], ["Si", 0.167, 0.8344, 0.62], ["Si", 0.0011, 0.0039, 0.6216], ["Si", 0.1652, 0.3347, 0.6224], ["Si", 0.3331, 0.6663, 0.6188], ["Si", 0.3367, 0.1673, 0.6218], ["Si", 0.5029, 0.5027, 0.6229], ["Si", 0.6634, 0.8328, 0.6214], ["Si", 0.4992, 0.0012, 0.6193], ["Si", 0.668, 0.335, 0.6195], ["Si", 0.8341, 0.6674, 0.6206], ["Si", 0.8349, 0.1674, 0.6222], ["C", 0.1666, 0.6676, 0.6058], ["C", 0.3333, 0.0013, 0.6058], ["C", 0.1689, 0.1691, 0.6078], ["C", 0.334, 0.4985, 0.6074], ["C", 0.4991, 0.8343, 0.6057], ["C", 0.5005, 0.3353, 0.6072], ["C", 0.6667, 0.6675, 0.6071], ["C", 0.8333, 0.0002, 0.6076], ["C", 0.6685, 0.1674, 0.6067], ["C", 0.8348, 0.5008, 0.6059], ["C", 0.0002, 0.8364, 0.6069], ["C", 0.0002, 0.3329, 0.6065], ["Si", 0.1665, 0.6669, 0.5632], ["Si", 0.3332, 0.0003, 0.5634], ["Si", 0.1671, 0.1672, 0.5643], ["Si", 0.3335, 0.4991, 0.5641], ["Si", 0.4999, 0.8335, 0.5633], ["Si", 0.4997, 0.3339, 0.564], ["Si", 0.6663, 0.6666, 0.5641], ["Si", 0.8334, 0.9999, 0.5642], ["Si", 0.6674, 0.1669, 0.5637], ["Si", 0.8335, 0.5, 0.5634], ["Si", 0.9998, 0.8343, 0.5638], ["Si", 0.9999, 0.3329, 0.5638], ["C", 0.1667, 0.5, 0.5494], ["C", 0.3333, 0.8333, 0.5494], ["C", 0.1667, 1.0, 0.5494], ["C", 0.3333, 0.3333, 0.5494], ["C", 0.5, 0.6667, 0.5494], ["C", 0.5, 0.1667, 0.5494], ["C", 0.6667, 0.5, 0.5494], ["C", 0.8333, 0.8333, 0.5494], ["C", 0.6667, 1.0, 0.5494], ["C", 0.8333, 0.3333, 0.5494], ["C", 0.0, 0.6667, 0.5494], ["C", 0.0, 0.1667, 0.5494], ["Si", 0.1667, 0.5, 0.5065], ["Si", 0.3333, 0.8333, 0.5065], ["Si", 0.1667, 1.0, 0.5065], ["Si", 0.3333, 0.3333, 0.5065], ["Si", 0.5, 0.6667, 0.5065], ["Si", 0.5, 0.1667, 0.5065], ["Si", 0.6667, 0.5, 0.5065], ["Si", 0.8333, 0.8333, 0.5065], ["Si", 0.6667, 1.0, 0.5065], ["Si", 0.8333, 0.3333, 0.5065], ["Si", 0.0, 0.6667, 0.5065], ["Si", 0.0, 0.1667, 0.5065], ["C", 0.1667, 0.6667, 0.4922], ["C", 0.3333, 0.0, 0.4922], ["C", 0.1667, 0.1667, 0.4922], ["C", 0.3333, 0.5, 0.4922], ["C", 0.5, 0.8333, 0.4922], ["C", 0.5, 0.3333, 0.4922], ["C", 0.6667, 0.6667, 0.4922], ["C", 0.8333, 0.0, 0.4922], ["C", 0.6667, 0.1667, 0.4922], ["C", 0.8333, 0.5, 0.4922], ["C", 0.0, 0.8333, 0.4922], ["C", 0.0, 0.3333, 0.4922], ["Si", 0.1667, 0.6667, 0.4495], ["Si", 0.3333, 0.0, 0.4495], ["Si", 0.1667, 0.1667, 0.4495], ["Si", 0.3333, 0.5, 0.4495], ["Si", 0.5, 0.8333, 0.4495], ["Si", 0.5, 0.3333, 0.4495], ["Si", 0.6667, 0.6667, 0.4495], ["Si", 0.8333, 0.0, 0.4495], ["Si", 0.6667, 0.1667, 0.4495], ["Si", 0.8333, 0.5, 0.4495], ["Si", 0.0, 0.8333, 0.4495], ["Si", 0.0, 0.3333, 0.4495], ["C", 1.0, 0.5, 0.4354], ["C", 0.1667, 0.8333, 0.4354], ["C", 0.0, 0.0, 0.4354], ["C", 0.1667, 0.3333, 0.4354], ["C", 0.3333, 0.6667, 0.4354], ["C", 0.3333, 0.1667, 0.4354], ["C", 0.5, 0.5, 0.4354], ["C", 0.6667, 0.8333, 0.4354], ["C", 0.5, 1.0, 0.4354], ["C", 0.6667, 0.3333, 0.4354], ["C", 0.8333, 0.6667, 0.4354], ["C", 0.8333, 0.1667, 0.4354], ["Si", 1.0, 0.5, 0.3925], ["Si", 0.1667, 0.8333, 0.3925], ["Si", 0.0, 0.0, 0.3925], ["Si", 0.1667, 0.3333, 0.3925], ["Si", 0.3333, 0.6667, 0.3925], ["Si", 0.3333, 0.1667, 0.3925], ["Si", 0.5, 0.5, 0.3925], ["Si", 0.6667, 0.8333, 0.3925], ["Si", 0.5, 1.0, 0.3925], ["Si", 0.6667, 0.3333, 0.3925], ["Si", 0.8333, 0.6667, 0.3925], ["Si", 0.8333, 0.1667, 0.3925], ["C", 0.1667, 0.6667, 0.3782], ["C", 0.3333, 0.0, 0.3782], ["C", 0.1667, 0.1667, 0.3782], ["C", 0.3333, 0.5, 0.3782], ["C", 0.5, 0.8333, 0.3782], ["C", 0.5, 0.3333, 0.3782], ["C", 0.6667, 0.6667, 0.3782], ["C", 0.8333, 0.0, 0.3782], ["C", 0.6667, 0.1667, 0.3782], ["C", 0.8333, 0.5, 0.3782], ["C", 0.0, 0.8333, 0.3782], ["C", 0.0, 0.3333, 0.3782], ["H", 0.1667, 0.6667, 0.354], ["H", 0.3333, 0.0, 0.354], ["H", 0.1667, 0.1667, 0.354], ["H", 0.3333, 0.5, 0.354], ["H", 0.5, 0.8333, 0.354], ["H", 0.5, 0.3333, 0.354], ["H", 0.6667, 0.6667, 0.354], ["H", 0.8333, 0.0, 0.354], ["H", 0.6667, 0.1667, 0.354], ["H", 0.8333, 0.5, 0.354], ["H", 0.0, 0.8333, 0.354], ["H", 0.0, 0.3333, 0.354], ["Si", 0.0011, 0.5034, 0.0076], ["Si", 0.166, 0.8391, 0.9987], ["Si", 0.0024, 0.0061, 0.9986], ["Si", 0.1722, 0.3417, 0.9989], ["Si", 0.335, 0.6692, 0.9986], ["Si", 0.336, 0.1686, 0.9976], ["Si", 0.4999, 0.5044, 0.9986], ["Si", 0.6692, 0.8373, 0.9989], ["Si", 0.5033, 0.0035, 0.999], ["Si", 0.6648, 0.3345, 0.9994], ["Si", 0.8312, 0.6732, 0.9975], ["Si", 0.834, 0.1718, 1.0], ["C", 0.1682, 0.6719, 0.0135], ["C", 0.3347, 0.0024, 0.0134], ["C", 0.1702, 0.172, 0.0128], ["C", 0.3352, 0.5045, 0.0141], ["C", 0.5009, 0.836, 0.0132], ["C", 0.4993, 0.3363, 0.0132], ["C", 0.6665, 0.669, 0.0139], ["C", 0.8355, 0.0046, 0.0136], ["C", 0.6677, 0.1704, 0.0144], ["C", 0.8331, 0.5044, 0.0126], ["C", 0.9987, 0.8368, 0.0131], ["C", 0.0034, 0.3373, 0.0148], ["Si", 0.1679, 0.6684, 0.0574], ["Si", 0.3337, 0.0009, 0.0563], ["Si", 0.1679, 0.1676, 0.0562], ["Si", 0.3343, 0.5007, 0.0567], ["Si", 0.5004, 0.8337, 0.0563], ["Si", 0.499, 0.3333, 0.0563], ["Si", 0.6666, 0.6673, 0.0565], ["Si", 0.8335, 0.0002, 0.0565], ["Si", 0.6661, 0.1666, 0.0568], ["Si", 0.8324, 0.5009, 0.0572], ["Si", 0.9993, 0.8345, 0.0562], ["Si", 0.0008, 0.3333, 0.0578], ["C", 0.1667, 0.5, 0.0711], ["C", 0.3333, 0.8333, 0.0711], ["C", 0.1667, 1.0, 0.0711], ["C", 0.3333, 0.3333, 0.0711], ["C", 0.5, 0.6667, 0.0711], ["C", 0.5, 0.1667, 0.0711], ["C", 0.6667, 0.5, 0.0711], ["C", 0.8333, 0.8333, 0.0711], ["C", 0.6667, 1.0, 0.0711], ["C", 0.8333, 0.3333, 0.0711], ["C", 0.0, 0.6667, 0.0711], ["C", 0.0, 0.1667, 0.0711], ["Si", 0.1667, 0.5, 0.114], ["Si", 0.3333, 0.8333, 0.114], ["Si", 0.1667, 1.0, 0.114], ["Si", 0.3333, 0.3333, 0.114], ["Si", 0.5, 0.6667, 0.114], ["Si", 0.5, 0.1667, 0.114], ["Si", 0.6667, 0.5, 0.114], ["Si", 0.8333, 0.8333, 0.114], ["Si", 0.6667, 1.0, 0.114], ["Si", 0.8333, 0.3333, 0.114], ["Si", 0.0, 0.6667, 0.114], ["Si", 0.0, 0.1667, 0.114], ["C", 0.1667, 0.6667, 0.1283], ["C", 0.3333, 0.0, 0.1283], ["C", 0.1667, 0.1667, 0.1283], ["C", 0.3333, 0.5, 0.1283], ["C", 0.5, 0.8333, 0.1283], ["C", 0.5, 0.3333, 0.1283], ["C", 0.6667, 0.6667, 0.1283], ["C", 0.8333, 0.0, 0.1283], ["C", 0.6667, 0.1667, 0.1283], ["C", 0.8333, 0.5, 0.1283], ["C", 0.0, 0.8333, 0.1283], ["C", 0.0, 0.3333, 0.1283], ["Si", 0.1667, 0.6667, 0.1711], ["Si", 0.3333, 0.0, 0.1711], ["Si", 0.1667, 0.1667, 0.1711], ["Si", 0.3333, 0.5, 0.1711], ["Si", 0.5, 0.8333, 0.1711], ["Si", 0.5, 0.3333, 0.1711], ["Si", 0.6667, 0.6667, 0.1711], ["Si", 0.8333, 0.0, 0.1711], ["Si", 0.6667, 0.1667, 0.1711], ["Si", 0.8333, 0.5, 0.1711], ["Si", 0.0, 0.8333, 0.1711], ["Si", 0.0, 0.3333, 0.1711], ["C", 1.0, 0.5, 0.1852], ["C", 0.1667, 0.8333, 0.1852], ["C", 0.0, 0.0, 0.1852], ["C", 0.1667, 0.3333, 0.1852], ["C", 0.3333, 0.6667, 0.1852], ["C", 0.3333, 0.1667, 0.1852], ["C", 0.5, 0.5, 0.1852], ["C", 0.6667, 0.8333, 0.1852], ["C", 0.5, 1.0, 0.1852], ["C", 0.6667, 0.3333, 0.1852], ["C", 0.8333, 0.6667, 0.1852], ["C", 0.8333, 0.1667, 0.1852], ["Si", 1.0, 0.5, 0.2281], ["Si", 0.1667, 0.8333, 0.2281], ["Si", 0.0, 0.0, 0.2281], ["Si", 0.1667, 0.3333, 0.2281], ["Si", 0.3333, 0.6667, 0.2281], ["Si", 0.3333, 0.1667, 0.2281], ["Si", 0.5, 0.5, 0.2281], ["Si", 0.6667, 0.8333, 0.2281], ["Si", 0.5, 1.0, 0.2281], ["Si", 0.6667, 0.3333, 0.2281], ["Si", 0.8333, 0.6667, 0.2281], ["Si", 0.8333, 0.1667, 0.2281], ["C", 0.1667, 0.6667, 0.2423], ["C", 0.3333, 0.0, 0.2423], ["C", 0.1667, 0.1667, 0.2423], ["C", 0.3333, 0.5, 0.2423], ["C", 0.5, 0.8333, 0.2423], ["C", 0.5, 0.3333, 0.2423], ["C", 0.6667, 0.6667, 0.2423], ["C", 0.8333, 0.0, 0.2423], ["C", 0.6667, 0.1667, 0.2423], ["C", 0.8333, 0.5, 0.2423], ["C", 0.0, 0.8333, 0.2423], ["C", 0.0, 0.3333, 0.2423], ["H", 0.1667, 0.6667, 0.2666], ["H", 0.3333, 0.0, 0.2666], ["H", 0.1667, 0.1667, 0.2666], ["H", 0.3333, 0.5, 0.2666], ["H", 0.5, 0.8333, 0.2666], ["H", 0.5, 0.3333, 0.2666], ["H", 0.6667, 0.6667, 0.2666], ["H", 0.8333, 0.0, 0.2666], ["H", 0.6667, 0.1667, 0.2666], ["H", 0.8333, 0.5, 0.2666], ["H", 0.0, 0.8333, 0.2666], ["H", 0.0, 0.3333, 0.2666], ["Zr", 0.1898, 0.9684, 0.8185], ["O", 0.0158, 0.0223, 0.6601], ["O", 0.3456, 0.0117, 0.9077], ["O", 0.1652, 0.8409, 0.657], ["O", 0.026, 0.8427, 0.8984], ["Zr", 0.4853, 0.8338, 0.685], ["O", 0.5466, 0.9824, 0.8587], ["O", 0.1589, 0.8448, 0.9623], ["O", 0.1772, 0.0981, 0.8475], ["Zr", 0.5345, 0.5361, 0.7049], ["O", 0.0266, 0.2015, 0.7763], ["O", 0.3291, 0.4126, 0.8354], ["O", 0.0184, 0.5845, 0.7123], ["O", 0.0613, 0.4811, 0.822], ["Zr", 0.1915, 0.3712, 0.7507], ["O", 0.3473, 0.4252, 0.8951], ["O", 0.3008, 0.7332, 0.7091], ["O", 0.504, 0.6825, 0.9087], ["O", 0.4874, 0.3231, 0.7155], ["O", 0.3403, 0.0385, 0.7123], ["O", 0.644, 0.6422, 0.8251], ["O", 0.764, 0.888, 0.7756], ["O", 0.6699, 0.3356, 0.6569], ["Zr", 0.8405, 0.5083, 0.6853], ["O", 0.148, 0.151, 0.72], ["O", 0.8531, 0.1924, 0.9641], ["O", 0.9652, 0.8353, 0.8246], ["O", 0.0074, 0.504, 0.657], ["Zr", 0.8115, 0.6235, 0.8035], ["Zr", 0.878, 0.784, 0.8679], ["Zr", 0.6531, 0.9376, 0.745], ["Zr", 0.994, 0.1885, 0.9336], ["O", 0.5174, 0.0187, 0.962], ["Zr", 0.4702, 0.3691, 0.8107], ["O", 0.7646, 0.2578, 0.8425], ["Zr", 0.3534, 0.8636, 0.8794], ["O", 0.4943, 0.5117, 0.9613], ["O", 0.8978, 0.535, 0.7716], ["Sn", 0.3371, 0.1688, 0.7455], ["O", 0.3371, 0.3251, 0.7711], ["Sn", 0.6539, 0.6741, 0.9369], ["O", 0.4975, 0.0047, 0.6568], ["Sn", 0.9879, 0.1737, 0.6887], ["O", 0.9838, 0.2089, 0.8501], ["O", 0.0457, 0.348, 0.7154], ["Zr", 0.9385, 0.2727, 0.8093], ["O", 0.3298, 0.6639, 0.6559], ["Zr", 0.7127, 0.3948, 0.8638], ["O", 0.1744, 0.0268, 0.7733], ["Zr", 0.5997, 0.1329, 0.8057], ["Zr", 0.2394, 0.6533, 0.8108], ["O", 0.2582, 0.672, 0.8973], ["O", 0.3282, 0.4851, 0.7138], ["O", 0.6614, 0.2531, 0.8992], ["O", 0.9158, 0.7742, 0.7686], ["Zr", 0.7025, 0.386, 0.7524], ["Zr", 0.1644, 0.9825, 0.6857], ["O", 0.6555, 0.3315, 0.9629], ["Zr", 0.765, 0.0859, 0.8682], ["O", 0.7333, 0.3137, 0.711], ["O", 0.5218, 0.1912, 0.7641], ["Zr", 0.2803, 0.534, 0.925], ["Zr", 0.155, 0.9792, 0.9303], ["O", 0.5814, 0.0194, 0.7116], ["O", 0.3441, 0.1559, 0.659], ["O", 0.8388, 0.1668, 0.6593], ["O", 0.8587, 0.0312, 0.7225], ["O", 0.3421, 0.1578, 0.9599], ["O", 0.0873, 0.3618, 0.9057], ["O", 0.3192, 0.6592, 0.9624], ["O", 0.8248, 0.0631, 0.9078], ["O", 0.0383, 0.868, 0.7202], ["O", 0.4316, 0.7048, 0.8354], ["O", 0.6742, 0.387, 0.8142], ["O", 0.1515, 0.3382, 0.6598], ["O", 0.0176, 0.0217, 0.9613], ["O", 0.5771, 0.7596, 0.7188], ["O", 0.2412, 0.8298, 0.8415], ["Zr", 0.5281, 0.1708, 0.9351], ["O", 0.5109, 0.5089, 0.6604], ["Zr", 0.1741, 0.5414, 0.6909], ["O", 0.2378, 0.5461, 0.7727], ["O", 0.8175, 0.6709, 0.9606], ["Zr", 0.4977, 0.5744, 0.8676], ["O", 0.1339, 0.1383, 0.9083], ["O", 0.8378, 0.6561, 0.6571], ["O", 0.1692, 0.3537, 0.9621], ["Zr", 0.639, 0.8397, 0.8165], ["Zr", 0.0519, 0.7178, 0.7491], ["O", 0.4127, 0.1441, 0.8167], ["O", 0.7557, 0.058, 0.8181], ["O", 0.6402, 0.8288, 0.6577], ["Zr", 0.5408, 0.1739, 0.6901], ["O", 0.8631, 0.5955, 0.8503], ["O", 0.6759, 0.8383, 0.9623], ["O", 0.6207, 0.5051, 0.7736], ["O", 0.5306, 0.3957, 0.859], ["O", 0.7046, 0.628, 0.8944], ["Zr", 0.9742, 0.981, 0.7543], ["O", 0.7479, 0.8791, 0.8581], ["Zr", 0.1782, 0.2643, 0.8696], ["O", 0.187, 0.7795, 0.7846], ["O", 0.7724, 0.2437, 0.7777], ["O", 0.7364, 0.5623, 0.7165], ["O", 0.5341, 0.9234, 0.7845]]}, "structure_after_r2scan": {"lattice_angstrom": [[9.228, 5.328, 0.0], [-9.228, 5.328, 0.0], [0.0, 0.0, 44.16]], "sites_fractional": [["Si", 0.0007, 0.4977, 0.6197], ["Si", 0.1659, 0.8315, 0.6199], ["Si", 0.9998, 0.0009, 0.6214], ["Si", 0.164, 0.3319, 0.6223], ["Si", 0.3313, 0.6632, 0.6189], ["Si", 0.3351, 0.1642, 0.6218], ["Si", 0.5015, 0.5, 0.6228], ["Si", 0.6624, 0.8302, 0.6215], ["Si", 0.4978, 0.9982, 0.6193], ["Si", 0.6662, 0.332, 0.6195], ["Si", 0.8329, 0.6646, 0.6209], ["Si", 0.8336, 0.1648, 0.6221], ["C", 0.1655, 0.6652, 0.6058], ["C", 0.3323, 0.9987, 0.6058], ["C", 0.1677, 0.1667, 0.6079], ["C", 0.333, 0.4963, 0.6074], ["C", 0.4978, 0.8316, 0.6058], ["C", 0.4991, 0.3327, 0.6073], ["C", 0.666, 0.6653, 0.6072], ["C", 0.8322, 0.9978, 0.6076], ["C", 0.6671, 0.165, 0.6068], ["C", 0.8336, 0.4983, 0.6061], ["C", 0.999, 0.8337, 0.6071], ["C", 0.9991, 0.3306, 0.6065], ["Si", 0.1664, 0.6665, 0.5633], ["Si", 0.333, 0.9998, 0.5634], ["Si", 0.167, 0.1669, 0.5643], ["Si", 0.3332, 0.4986, 0.5641], ["Si", 0.4996, 0.833, 0.5634], ["Si", 0.4994, 0.3334, 0.564], ["Si", 0.6663, 0.6662, 0.5642], ["Si", 0.8332, 0.9994, 0.5642], ["Si", 0.6672, 0.1664, 0.5637], ["Si", 0.8333, 0.4996, 0.5635], ["Si", 0.9995, 0.8337, 0.5639], ["Si", 0.9997, 0.3325, 0.5638], ["C", 0.1667, 0.5, 0.5494], ["C", 0.3333, 0.8333, 0.5494], ["C", 0.1667, 1.0, 0.5494], ["C", 0.3333, 0.3333, 0.5494], ["C", 0.5, 0.6667, 0.5494], ["C", 0.5, 0.1667, 0.5494], ["C", 0.6667, 0.5, 0.5494], ["C", 0.8333, 0.8333, 0.5494], ["C", 0.6667, 1.0, 0.5494], ["C", 0.8333, 0.3333, 0.5494], ["C", 0.0, 0.6667, 0.5494], ["C", 0.0, 0.1667, 0.5494], ["Si", 0.1667, 0.5, 0.5065], ["Si", 0.3333, 0.8333, 0.5065], ["Si", 0.1667, 1.0, 0.5065], ["Si", 0.3333, 0.3333, 0.5065], ["Si", 0.5, 0.6667, 0.5065], ["Si", 0.5, 0.1667, 0.5065], ["Si", 0.6667, 0.5, 0.5065], ["Si", 0.8333, 0.8333, 0.5065], ["Si", 0.6667, 1.0, 0.5065], ["Si", 0.8333, 0.3333, 0.5065], ["Si", 0.0, 0.6667, 0.5065], ["Si", 0.0, 0.1667, 0.5065], ["C", 0.1667, 0.6667, 0.4922], ["C", 0.3333, 0.0, 0.4922], ["C", 0.1667, 0.1667, 0.4922], ["C", 0.3333, 0.5, 0.4922], ["C", 0.5, 0.8333, 0.4922], ["C", 0.5, 0.3333, 0.4922], ["C", 0.6667, 0.6667, 0.4922], ["C", 0.8333, 0.0, 0.4922], ["C", 0.6667, 0.1667, 0.4922], ["C", 0.8333, 0.5, 0.4922], ["C", 0.0, 0.8333, 0.4922], ["C", 0.0, 0.3333, 0.4922], ["Si", 0.1667, 0.6667, 0.4495], ["Si", 0.3333, 0.0, 0.4495], ["Si", 0.1667, 0.1667, 0.4495], ["Si", 0.3333, 0.5, 0.4495], ["Si", 0.5, 0.8333, 0.4495], ["Si", 0.5, 0.3333, 0.4495], ["Si", 0.6667, 0.6667, 0.4495], ["Si", 0.8333, 0.0, 0.4495], ["Si", 0.6667, 0.1667, 0.4495], ["Si", 0.8333, 0.5, 0.4495], ["Si", 0.0, 0.8333, 0.4495], ["Si", 0.0, 0.3333, 0.4495], ["C", 1.0, 0.5, 0.4354], ["C", 0.1667, 0.8333, 0.4354], ["C", 0.0, 0.0, 0.4354], ["C", 0.1667, 0.3333, 0.4354], ["C", 0.3333, 0.6667, 0.4354], ["C", 0.3333, 0.1667, 0.4354], ["C", 0.5, 0.5, 0.4354], ["C", 0.6667, 0.8333, 0.4354], ["C", 0.5, 1.0, 0.4354], ["C", 0.6667, 0.3333, 0.4354], ["C", 0.8333, 0.6667, 0.4354], ["C", 0.8333, 0.1667, 0.4354], ["Si", 1.0, 0.5, 0.3925], ["Si", 0.1667, 0.8333, 0.3925], ["Si", 0.0, 0.0, 0.3925], ["Si", 0.1667, 0.3333, 0.3925], ["Si", 0.3333, 0.6667, 0.3925], ["Si", 0.3333, 0.1667, 0.3925], ["Si", 0.5, 0.5, 0.3925], ["Si", 0.6667, 0.8333, 0.3925], ["Si", 0.5, 1.0, 0.3925], ["Si", 0.6667, 0.3333, 0.3925], ["Si", 0.8333, 0.6667, 0.3925], ["Si", 0.8333, 0.1667, 0.3925], ["C", 0.1667, 0.6667, 0.3782], ["C", 0.3333, 0.0, 0.3782], ["C", 0.1667, 0.1667, 0.3782], ["C", 0.3333, 0.5, 0.3782], ["C", 0.5, 0.8333, 0.3782], ["C", 0.5, 0.3333, 0.3782], ["C", 0.6667, 0.6667, 0.3782], ["C", 0.8333, 0.0, 0.3782], ["C", 0.6667, 0.1667, 0.3782], ["C", 0.8333, 0.5, 0.3782], ["C", 0.0, 0.8333, 0.3782], ["C", 0.0, 0.3333, 0.3782], ["H", 0.1667, 0.6667, 0.354], ["H", 0.3333, 0.0, 0.354], ["H", 0.1667, 0.1667, 0.354], ["H", 0.3333, 0.5, 0.354], ["H", 0.5, 0.8333, 0.354], ["H", 0.5, 0.3333, 0.354], ["H", 0.6667, 0.6667, 0.354], ["H", 0.8333, 0.0, 0.354], ["H", 0.6667, 0.1667, 0.354], ["H", 0.8333, 0.5, 0.354], ["H", 0.0, 0.8333, 0.354], ["H", 0.0, 0.3333, 0.354], ["Si", 0.0002, 0.501, 0.0074], ["Si", 0.1649, 0.835, 0.9996], ["Si", 0.0011, 0.0023, 0.9992], ["Si", 0.1708, 0.3378, 0.9993], ["Si", 0.3329, 0.6651, 0.9987], ["Si", 0.3348, 0.1654, 0.9982], ["Si", 0.4987, 0.5014, 0.9989], ["Si", 0.6677, 0.8343, 0.9989], ["Si", 0.5023, 0.0005, 0.9995], ["Si", 0.6639, 0.3318, 0.9998], ["Si", 0.8302, 0.67, 0.9979], ["Si", 0.8331, 0.1686, 0.9999], ["C", 0.1674, 0.6689, 0.0139], ["C", 0.334, 0.9997, 0.0138], ["C", 0.1688, 0.1688, 0.0131], ["C", 0.334, 0.5012, 0.0142], ["C", 0.4996, 0.8328, 0.0131], ["C", 0.4986, 0.3341, 0.0134], ["C", 0.6655, 0.6666, 0.014], ["C", 0.8342, 0.0017, 0.0136], ["C", 0.6675, 0.168, 0.0145], ["C", 0.8323, 0.5019, 0.0128], ["C", 0.9978, 0.8338, 0.0135], ["C", 0.002, 0.3348, 0.0146], ["Si", 0.1675, 0.6676, 0.0575], ["Si", 0.3335, 0.0004, 0.0564], ["Si", 0.1678, 0.1672, 0.0563], ["Si", 0.3341, 0.5001, 0.0567], ["Si", 0.5001, 0.8329, 0.0562], ["Si", 0.4988, 0.3329, 0.0563], ["Si", 0.6664, 0.6669, 0.0565], ["Si", 0.8331, 0.9997, 0.0564], ["Si", 0.6662, 0.1662, 0.0568], ["Si", 0.8325, 0.5005, 0.0572], ["Si", 0.999, 0.8337, 0.0564], ["Si", 0.0005, 0.333, 0.0577], ["C", 0.1667, 0.5, 0.0711], ["C", 0.3333, 0.8333, 0.0711], ["C", 0.1667, 1.0, 0.0711], ["C", 0.3333, 0.3333, 0.0711], ["C", 0.5, 0.6667, 0.0711], ["C", 0.5, 0.1667, 0.0711], ["C", 0.6667, 0.5, 0.0711], ["C", 0.8333, 0.8333, 0.0711], ["C", 0.6667, 1.0, 0.0711], ["C", 0.8333, 0.3333, 0.0711], ["C", 0.0, 0.6667, 0.0711], ["C", 0.0, 0.1667, 0.0711], ["Si", 0.1667, 0.5, 0.114], ["Si", 0.3333, 0.8333, 0.114], ["Si", 0.1667, 1.0, 0.114], ["Si", 0.3333, 0.3333, 0.114], ["Si", 0.5, 0.6667, 0.114], ["Si", 0.5, 0.1667, 0.114], ["Si", 0.6667, 0.5, 0.114], ["Si", 0.8333, 0.8333, 0.114], ["Si", 0.6667, 1.0, 0.114], ["Si", 0.8333, 0.3333, 0.114], ["Si", 0.0, 0.6667, 0.114], ["Si", 0.0, 0.1667, 0.114], ["C", 0.1667, 0.6667, 0.1283], ["C", 0.3333, 0.0, 0.1283], ["C", 0.1667, 0.1667, 0.1283], ["C", 0.3333, 0.5, 0.1283], ["C", 0.5, 0.8333, 0.1283], ["C", 0.5, 0.3333, 0.1283], ["C", 0.6667, 0.6667, 0.1283], ["C", 0.8333, 0.0, 0.1283], ["C", 0.6667, 0.1667, 0.1283], ["C", 0.8333, 0.5, 0.1283], ["C", 0.0, 0.8333, 0.1283], ["C", 0.0, 0.3333, 0.1283], ["Si", 0.1667, 0.6667, 0.1711], ["Si", 0.3333, 0.0, 0.1711], ["Si", 0.1667, 0.1667, 0.1711], ["Si", 0.3333, 0.5, 0.1711], ["Si", 0.5, 0.8333, 0.1711], ["Si", 0.5, 0.3333, 0.1711], ["Si", 0.6667, 0.6667, 0.1711], ["Si", 0.8333, 0.0, 0.1711], ["Si", 0.6667, 0.1667, 0.1711], ["Si", 0.8333, 0.5, 0.1711], ["Si", 0.0, 0.8333, 0.1711], ["Si", 0.0, 0.3333, 0.1711], ["C", 1.0, 0.5, 0.1852], ["C", 0.1667, 0.8333, 0.1852], ["C", 0.0, 0.0, 0.1852], ["C", 0.1667, 0.3333, 0.1852], ["C", 0.3333, 0.6667, 0.1852], ["C", 0.3333, 0.1667, 0.1852], ["C", 0.5, 0.5, 0.1852], ["C", 0.6667, 0.8333, 0.1852], ["C", 0.5, 1.0, 0.1852], ["C", 0.6667, 0.3333, 0.1852], ["C", 0.8333, 0.6667, 0.1852], ["C", 0.8333, 0.1667, 0.1852], ["Si", 1.0, 0.5, 0.2281], ["Si", 0.1667, 0.8333, 0.2281], ["Si", 0.0, 0.0, 0.2281], ["Si", 0.1667, 0.3333, 0.2281], ["Si", 0.3333, 0.6667, 0.2281], ["Si", 0.3333, 0.1667, 0.2281], ["Si", 0.5, 0.5, 0.2281], ["Si", 0.6667, 0.8333, 0.2281], ["Si", 0.5, 1.0, 0.2281], ["Si", 0.6667, 0.3333, 0.2281], ["Si", 0.8333, 0.6667, 0.2281], ["Si", 0.8333, 0.1667, 0.2281], ["C", 0.1667, 0.6667, 0.2423], ["C", 0.3333, 0.0, 0.2423], ["C", 0.1667, 0.1667, 0.2423], ["C", 0.3333, 0.5, 0.2423], ["C", 0.5, 0.8333, 0.2423], ["C", 0.5, 0.3333, 0.2423], ["C", 0.6667, 0.6667, 0.2423], ["C", 0.8333, 0.0, 0.2423], ["C", 0.6667, 0.1667, 0.2423], ["C", 0.8333, 0.5, 0.2423], ["C", 0.0, 0.8333, 0.2423], ["C", 0.0, 0.3333, 0.2423], ["H", 0.1667, 0.6667, 0.2666], ["H", 0.3333, 0.0, 0.2666], ["H", 0.1667, 0.1667, 0.2666], ["H", 0.3333, 0.5, 0.2666], ["H", 0.5, 0.8333, 0.2666], ["H", 0.5, 0.3333, 0.2666], ["H", 0.6667, 0.6667, 0.2666], ["H", 0.8333, 0.0, 0.2666], ["H", 0.6667, 0.1667, 0.2666], ["H", 0.8333, 0.5, 0.2666], ["H", 0.0, 0.8333, 0.2666], ["H", 0.0, 0.3333, 0.2666], ["Zr", 0.1915, 0.9527, 0.8189], ["O", 0.0136, 0.0163, 0.6602], ["O", 0.3419, 0.0016, 0.9101], ["O", 0.1641, 0.8358, 0.6569], ["O", 0.0311, 0.8314, 0.8991], ["Zr", 0.4827, 0.8259, 0.6845], ["O", 0.5403, 0.9536, 0.8684], ["O", 0.157, 0.8354, 0.9632], ["O", 0.1761, 0.0773, 0.8489], ["Zr", 0.533, 0.5276, 0.7046], ["O", 0.0233, 0.1827, 0.7768], ["O", 0.3281, 0.3954, 0.8359], ["O", 0.0151, 0.5718, 0.7125], ["O", 0.0532, 0.4592, 0.8236], ["Zr", 0.1886, 0.355, 0.7509], ["O", 0.3477, 0.4121, 0.8949], ["O", 0.299, 0.7214, 0.7098], ["O", 0.5012, 0.6685, 0.9089], ["O", 0.4858, 0.313, 0.7158], ["O", 0.3395, 0.0289, 0.7121], ["O", 0.6351, 0.6171, 0.8228], ["O", 0.7643, 0.8757, 0.7742], ["O", 0.6677, 0.331, 0.657], ["Zr", 0.8389, 0.5022, 0.6847], ["O", 0.1478, 0.1408, 0.7207], ["O", 0.8526, 0.1849, 0.9638], ["O", 0.9642, 0.818, 0.8248], ["O", 0.0066, 0.4999, 0.6571], ["Zr", 0.8139, 0.6086, 0.8037], ["Zr", 0.8814, 0.7704, 0.8687], ["Zr", 0.6542, 0.9293, 0.744], ["Zr", 0.993, 0.1769, 0.9339], ["O", 0.5166, 0.0138, 0.9626], ["Zr", 0.475, 0.3616, 0.8107], ["O", 0.7524, 0.228, 0.8435], ["Zr", 0.3397, 0.8468, 0.8827], ["O", 0.4929, 0.5081, 0.9615], ["O", 0.8982, 0.5216, 0.7715], ["Sn", 0.3367, 0.1567, 0.7457], ["O", 0.3349, 0.3104, 0.7718], ["Sn", 0.6539, 0.67, 0.9373], ["O", 0.4952, 0.9987, 0.6569], ["Sn", 0.9845, 0.165, 0.6879], ["O", 0.9803, 0.1846, 0.8498], ["O", 0.0436, 0.3354, 0.7155], ["Zr", 0.9346, 0.2513, 0.8103], ["O", 0.3263, 0.6584, 0.6561], ["Zr", 0.7125, 0.3764, 0.8637], ["O", 0.1745, 0.0114, 0.7731], ["Zr", 0.5975, 0.1181, 0.8044], ["Zr", 0.2316, 0.633, 0.8119], ["O", 0.248, 0.6514, 0.8985], ["O", 0.3272, 0.4743, 0.7147], ["O", 0.6603, 0.2514, 0.9008], ["O", 0.9168, 0.7611, 0.7688], ["Zr", 0.7037, 0.374, 0.7521], ["Zr", 0.1637, 0.9767, 0.6854], ["O", 0.6544, 0.3268, 0.9633], ["Zr", 0.7574, 0.0533, 0.8685], ["O", 0.7328, 0.3049, 0.7104], ["O", 0.5222, 0.1779, 0.7634], ["Zr", 0.2809, 0.5204, 0.9258], ["Zr", 0.1534, 0.97, 0.9316], ["O", 0.58, 0.011, 0.7113], ["O", 0.3406, 0.1499, 0.6591], ["O", 0.837, 0.1628, 0.6593], ["O", 0.8601, 0.0206, 0.7215], ["O", 0.3403, 0.1527, 0.9607], ["O", 0.0879, 0.3465, 0.9055], ["O", 0.3146, 0.6494, 0.9625], ["O", 0.8332, 0.0389, 0.9072], ["O", 0.0401, 0.8569, 0.7201], ["O", 0.43, 0.6877, 0.8335], ["O", 0.6758, 0.3708, 0.8142], ["O", 0.15, 0.3326, 0.66], ["O", 0.0156, 0.0139, 0.9618], ["O", 0.5739, 0.7501, 0.7182], ["O", 0.2415, 0.8152, 0.8424], ["Zr", 0.5253, 0.1653, 0.9361], ["O", 0.5081, 0.5038, 0.6603], ["Zr", 0.1717, 0.5315, 0.691], ["O", 0.2282, 0.5253, 0.7738], ["O", 0.8159, 0.6664, 0.961], ["Zr", 0.4982, 0.5612, 0.8677], ["O", 0.1381, 0.1296, 0.9092], ["O", 0.8366, 0.6526, 0.6575], ["O", 0.1674, 0.3442, 0.9622], ["Zr", 0.6344, 0.8164, 0.814], ["Zr", 0.0538, 0.7069, 0.749], ["O", 0.4132, 0.1287, 0.8166], ["O", 0.7426, 0.0334, 0.8187], ["O", 0.6394, 0.8249, 0.6578], ["Zr", 0.5403, 0.1667, 0.6899], ["O", 0.8599, 0.581, 0.851], ["O", 0.6743, 0.8338, 0.9622], ["O", 0.6219, 0.4889, 0.7732], ["O", 0.5348, 0.3866, 0.8591], ["O", 0.706, 0.6227, 0.8952], ["Zr", 0.9746, 0.9677, 0.7539], ["O", 0.739, 0.8508, 0.8564], ["Zr", 0.1777, 0.2478, 0.8699], ["O", 0.1824, 0.7613, 0.7857], ["O", 0.7719, 0.227, 0.7776], ["O", 0.7337, 0.5517, 0.7163], ["O", 0.5325, 0.9073, 0.7831]]}, "definitions": "The barrier for holes is the channel's valence edge less the insulator's, and that for electrons is the insulator's conduction edge less the channel's. By our own rule, the glass's valence edge passes over one filled level for every 20 anions, which in oxides usually puts it 0.2 to 0.7 eV under the highest, and with nitrogen can put it further. Its conduction edge passes over up to as many empty levels that are spread over fewer than ten atoms.", "run_times": ["r²SCAN and HSE06 on the channel's crystal (8 atoms): 8 s on 16 vCPUs (Intel Xeon).", "melt, quench and vibrations of the glass with PET-MAD, 6 runs (99 atoms): 1,696 to 2,419 s each on 4 vCPUs (AMD EPYC).", "r²SCAN relaxation of the glass in the DFT code, 6 runs (99 atoms): 115 to 508 s each on 16 vCPUs (AMD EPYC, Intel Xeon).", "levels of the glass in the DFT code, once with HSE06 and twice with dielectric-dependent PBE0, 6 runs (99 atoms): 220 to 436 s each on 16 vCPUs (AMD EPYC, Intel Xeon).", "melt and quench of the insulator on the channel with PET-MAD, 10 runs (273 atoms): 1,148 to 1,526 s each on 16 vCPUs (AMD EPYC).", "r²SCAN relaxation of the stack in the DFT code, 10 runs (369 atoms): 301 to 759 s each on 16 vCPUs (Intel Xeon)."]}